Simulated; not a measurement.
{"material": "amorphous Ta₀.₇Zr₀.₃O₂.₃₅ on GaN", "family": "amorphous insulators on GaN and silicon carbide", "design": {"channel": "GaN", "host": "Ta", "guest": "Zr", "share": 0.3, "nitrogen": 0}, "what": "one cell of amorphous Ta₀.₇Zr₀.₃O₂.₃₅", "formula": "Ta20Zr9O68", "method": "Quenched from the melt with the learned potential PET-MAD, which also gave the vibrations, and relaxed with its cell in r²SCAN (our DFT code). The gap with vibrations is from one snapshot, so its difference from the gap at rest is noisy. A gap is at Γ. It passes over one filled level for every 20 anions, and up to as many empty ones that are spread over fewer than ten atoms. The optical permittivity is from r²SCAN in VASP.", "check_against_measurements": {"summary": "Barriers for holes were compared with 18 photoemission values from three groups, mostly of simple oxides on GaN. A change of insulator within one group's values was 0.63 eV off, against 1.03 eV for predicting no change, but among the metal oxides alone it was hardly better than predicting no change. Barriers for electrons failed the same check (1.6 eV off, no better than no change), and oxynitrides, the interface's own dipole and the other properties are unchecked.", "properties": {"barrier for holes": {"bar": "missed, with an error in a change of 0.63 eV, where 0.5 was allowed and predicting no change gives 1.03", "least_change_taken_as_resolved": "0.65 eV"}}, "failed": {"barrier for electrons": "an error in a change of 1.63 eV, against a bar of 0.50 and 1.60 for predicting no change"}}, "known_limit": "Against 12 measured cases on GaN and SiC, ten of this method's conduction edges were within about 0.8 eV, as often high as low. MgO's was about 3 eV too low, and that of an oxide of Al and Ti 1.5 eV too high. So a change in the barrier for electrons between insulators was no better than predicting none.", "caveats": ["By our own rule, a cell is partly crystallised if its cations' strongest Bragg peak is over half a perfect crystal's. Glassy ones have 0.15 to 0.4 of it, and some lie between.", "The hybrid's gaps of these glasses can miss those of real films by about 2 eV either way. Silica's is 9.9 eV against a measured 8.9 (Afanas'ev and Stesmans, 2000), and MgO's barriers on GaN are 2.3 eV for holes and 0.1 for electrons, against a measured 1.2 and 2.8 (Supardan and colleagues, 2019)."], "quench_ps": 14.4, "partly_crystallised": false, "density_g_cm3": 6.739, "optical_permittivity_zz": 4.239, "gap_ev": {"r2scan": 4.125, "hse06": 5.197, "dielectric_dependent_pbe0": 5.834, "dielectric_dependent_pbe0_with_vibrations": 5.458}, "cations": {"Ta": {"anions_around": 5.85, "median_bond_angstrom": 1.977}, "Zr": {"anions_around": 6.333, "median_bond_angstrom": 2.135}}, "largest_force_left_ev_angstrom": 0.045, "structure_from_learned_potential": {"lattice_angstrom": [[11.151, 0.0, 0.0], [0.0, 11.151, 0.0], [0.0, 0.0, 11.151]], "sites_fractional": [["O", 0.6245, 0.9128, 0.7126], ["Ta", 0.1176, 0.7773, 0.1931], ["O", 0.6383, 0.1588, 0.7161], ["O", 0.7188, 0.5747, 0.0074], ["Ta", 0.0658, 0.6914, 0.8846], ["O", 0.9653, 0.5618, 0.7917], ["O", 0.4546, 0.2907, 0.6135], ["O", 0.1459, 0.4564, 0.5858], ["O", 0.541, 0.1989, 0.3797], ["O", 0.2125, 0.5879, 0.3525], ["O", 0.6711, 0.5051, 0.7765], ["O", 0.5862, 0.7933, 0.9627], ["O", 0.4632, 0.0926, 0.1691], ["O", 0.9554, 0.4232, 0.12], ["Ta", 0.5368, 0.0421, 0.6547], ["Ta", 0.6285, 0.6424, 0.3129], ["O", 0.6635, 0.3572, 0.5589], ["O", 0.5428, 0.6722, 0.1681], ["Ta", 0.2222, 0.0689, 0.4945], ["O", 0.7914, 0.597, 0.5913], ["O", 0.8054, 0.2961, 0.3777], ["O", 0.4464, 0.629, 0.3662], ["Zr", 0.3467, 0.4995, 0.2504], ["Ta", 0.443, 0.0509, 0.0089], ["Ta", 0.5218, 0.3516, 0.4386], ["O", 0.7876, 0.3238, 0.7932], ["O", 0.3254, 0.1663, 0.9682], ["O", 0.3489, 0.5323, 0.072], ["O", 0.2998, 0.7229, 0.2007], ["O", 0.3759, 0.9008, 0.0265], ["O", 0.2151, 0.3773, 0.228], ["O", 0.7688, 0.5325, 0.2854], ["Zr", 0.8658, 0.5819, 0.1269], ["Ta", 0.8392, 0.4893, 0.7184], ["O", 0.4789, 0.3636, 0.8682], ["O", 0.7511, 0.744, 0.8058], ["Zr", 0.702, 0.7643, 0.6099], ["O", 0.5498, 0.6826, 0.6935], ["O", 0.3122, 0.7902, 0.7874], ["Zr", 0.5919, 0.3366, 0.7385], ["O", 0.0142, 0.7083, 0.5134], ["O", 0.1466, 0.7738, 0.0202], ["O", 0.3244, 0.0773, 0.3699], ["O", 0.8354, 0.0387, 0.8212], ["O", 0.1797, 0.8301, 0.3545], ["Zr", 0.0115, 0.8637, 0.5885], ["O", 0.1953, 0.5879, 0.8611], ["O", 0.0762, 0.1775, 0.0462], ["O", 0.4295, 0.8778, 0.3348], ["O", 0.6224, 0.5076, 0.4295], ["Zr", 0.4157, 0.7211, 0.0554], ["Ta", 0.0811, 0.317, 0.1513], ["Zr", 0.3286, 0.4633, 0.9017], ["O", 0.3563, 0.4072, 0.4555], ["O", 0.0316, 0.228, 0.2852], ["O", 0.8054, 0.9335, 0.0461], ["O", 0.4943, 0.4059, 0.2742], ["Ta", 0.8086, 0.9049, 0.207], ["Zr", 0.9215, 0.1519, 0.4047], ["O", 0.1776, 0.0394, 0.8414], ["Ta", 0.7952, 0.4425, 0.4485], ["O", 0.603, 0.0492, 0.9569], ["Ta", 0.2874, 0.3636, 0.6154], ["Ta", 0.6315, 0.6444, 0.8836], ["O", 0.7717, 0.7395, 0.2184], ["Ta", 0.0978, 0.569, 0.471], ["Ta", 0.1683, 0.2121, 0.9071], ["O", 0.1895, 0.9293, 0.6081], ["Ta", 0.2837, 0.9546, 0.7525], ["Ta", 0.5089, 0.0286, 0.3242], ["Ta", 0.8719, 0.1804, 0.7464], ["O", 0.3584, 0.0536, 0.6163], ["O", 0.6427, 0.9578, 0.2484], ["O", 0.2532, 0.3139, 0.7792], ["O", 0.8415, 0.0264, 0.3245], ["Ta", 0.3299, 0.7525, 0.3992], ["O", 0.4325, 0.0139, 0.8105], ["O", 0.3615, 0.5088, 0.6964], ["Zr", 0.712, 0.9206, 0.8932], ["O", 0.2512, 0.6698, 0.5513], ["O", 0.0455, 0.8064, 0.7615], ["O", 0.6576, 0.7531, 0.4332], ["O", 0.4147, 0.8031, 0.5516], ["Ta", 0.3803, 0.6831, 0.6729], ["O", 0.2009, 0.2239, 0.5499], ["O", 0.0246, 0.2189, 0.8011], ["O", 0.9641, 0.4922, 0.4072], ["O", 0.4552, 0.6167, 0.8983], ["O", 0.8838, 0.1464, 0.5867], ["O", 0.8392, 0.8764, 0.5931], ["O", 0.5699, 0.0118, 0.4962], ["O", 0.8957, 0.3933, 0.5959], ["O", 0.9859, 0.8838, 0.2017], ["O", 0.0252, 0.6461, 0.2134], ["O", 0.9368, 0.6755, 0.9915], ["O", 0.0561, 0.0276, 0.4645], ["O", 0.1817, 0.3651, 0.9898]]}, "structure_after_r2scan": {"lattice_angstrom": [[10.762, 0.096, 0.045], [0.096, 11.573, -0.212], [0.045, -0.212, 10.941]], "sites_fractional": [["O", 0.6296, 0.9243, 0.7008], ["Ta", 0.117, 0.7752, 0.203], ["O", 0.6607, 0.1635, 0.7339], ["O", 0.7197, 0.588, 0.0008], ["Ta", 0.0778, 0.6893, 0.875], ["O", 0.9711, 0.5608, 0.7979], ["O", 0.4519, 0.2298, 0.6674], ["O", 0.1642, 0.4257, 0.5762], ["O", 0.5634, 0.1908, 0.3579], ["O", 0.2232, 0.5972, 0.3511], ["O", 0.6723, 0.5106, 0.7757], ["O", 0.5708, 0.796, 0.9587], ["O", 0.4675, 0.0875, 0.1716], ["O", 0.9603, 0.4412, 0.0998], ["Ta", 0.5275, 0.0654, 0.6649], ["Ta", 0.6275, 0.6492, 0.3027], ["O", 0.6308, 0.3652, 0.5698], ["O", 0.5212, 0.66, 0.1624], ["Ta", 0.2099, 0.0707, 0.4875], ["O", 0.789, 0.5938, 0.5867], ["O", 0.7712, 0.3216, 0.3778], ["O", 0.4484, 0.6378, 0.3751], ["Zr", 0.3584, 0.518, 0.2362], ["Ta", 0.4385, 0.0478, 0.0097], ["Ta", 0.5612, 0.3469, 0.4046], ["O", 0.7973, 0.3325, 0.7838], ["O", 0.3294, 0.167, 0.9698], ["O", 0.3214, 0.5545, 0.0654], ["O", 0.2997, 0.7554, 0.222], ["O", 0.3615, 0.9102, 0.0398], ["O", 0.2219, 0.3963, 0.2339], ["O", 0.781, 0.5477, 0.2734], ["Zr", 0.8697, 0.5941, 0.1134], ["Ta", 0.8431, 0.4886, 0.7153], ["O", 0.4905, 0.3677, 0.8987], ["O", 0.7499, 0.7487, 0.7982], ["Zr", 0.6975, 0.7717, 0.6077], ["O", 0.5384, 0.6863, 0.6905], ["O", 0.3108, 0.7907, 0.8235], ["Zr", 0.5955, 0.339, 0.749], ["O", 0.0284, 0.6559, 0.5594], ["O", 0.1701, 0.7512, 0.0272], ["O", 0.3259, 0.0825, 0.3637], ["O", 0.8443, 0.0266, 0.8091], ["O", 0.1496, 0.811, 0.4008], ["Zr", 0.0293, 0.8266, 0.5685], ["O", 0.2174, 0.5893, 0.8247], ["O", 0.077, 0.1914, 0.0525], ["O", 0.4175, 0.8828, 0.3858], ["O", 0.633, 0.5177, 0.4195], ["Zr", 0.389, 0.7367, 0.0442], ["Ta", 0.0846, 0.3379, 0.1487], ["Zr", 0.3298, 0.4507, 0.904], ["O", 0.3978, 0.3611, 0.4698], ["O", 0.0105, 0.2644, 0.2811], ["O", 0.8051, 0.9252, 0.0422], ["O", 0.5067, 0.4165, 0.2553], ["Ta", 0.8007, 0.9087, 0.2048], ["Zr", 0.9061, 0.1703, 0.3871], ["O", 0.1827, 0.0379, 0.8409], ["Ta", 0.8113, 0.4701, 0.4381], ["O", 0.6044, 0.0461, 0.9526], ["Ta", 0.3098, 0.3383, 0.623], ["Ta", 0.6273, 0.6543, 0.8788], ["O", 0.764, 0.7445, 0.2134], ["Ta", 0.1201, 0.5431, 0.4754], ["Ta", 0.1642, 0.2033, 0.9033], ["O", 0.1457, 0.9594, 0.6106], ["Ta", 0.2778, 0.9362, 0.7406], ["Ta", 0.502, 0.0317, 0.3338], ["Ta", 0.8574, 0.1708, 0.739], ["O", 0.3522, 0.0312, 0.6079], ["O", 0.627, 0.9355, 0.2561], ["O", 0.2486, 0.3096, 0.7872], ["O", 0.8237, 0.0562, 0.288], ["Ta", 0.3273, 0.7533, 0.4239], ["O", 0.4259, 0.0024, 0.8084], ["O", 0.3899, 0.4741, 0.7048], ["Zr", 0.715, 0.9235, 0.8803], ["O", 0.2742, 0.625, 0.5634], ["O", 0.0623, 0.8006, 0.758], ["O", 0.6484, 0.7553, 0.4334], ["O", 0.3475, 0.808, 0.6036], ["Ta", 0.3657, 0.6611, 0.7105], ["O", 0.2025, 0.2138, 0.5603], ["O", 0.0153, 0.2096, 0.8018], ["O", 0.9804, 0.4916, 0.3843], ["O", 0.4488, 0.6148, 0.8888], ["O", 0.8778, 0.1522, 0.5746], ["O", 0.8542, 0.8515, 0.5608], ["O", 0.5707, 0.0358, 0.5041], ["O", 0.9009, 0.4015, 0.5794], ["O", 0.9844, 0.882, 0.2159], ["O", 0.027, 0.6488, 0.2148], ["O", 0.9463, 0.6975, 0.987], ["O", 0.0555, 0.0622, 0.4128], ["O", 0.1855, 0.3636, 0.9916]]}, "run_times": ["r²SCAN and HSE06 on the channel's crystal in our DFT code (4 atoms): 11 s on 16 vCPUs (Intel Xeon).", "melt, quench and vibrations of the glass with PET-MAD, 6 runs (97 atoms): 1,960 to 2,048 s each on 4 vCPUs (AMD EPYC).", "r²SCAN relaxation of the glass in our DFT code, 6 runs (97 atoms): 258 to 1,275 s each on 16 vCPUs (AMD EPYC, Intel Xeon).", "levels of the glass in our DFT code, once with HSE06 and twice with dielectric-dependent PBE0, 6 runs (97 atoms): 197 to 772 s each on 16 vCPUs (AMD EPYC, Intel Xeon).", "melt and quench of the insulator on the channel with PET-MAD, 10 runs (281 atoms): 1,054 to 2,757 s each on 16 vCPUs (AMD EPYC, Intel Xeon).", "r²SCAN relaxation of the stack in our DFT code, 10 runs (371 atoms): 693 to 1,557 s each on 16 vCPUs (Intel Xeon)."]}